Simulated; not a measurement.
{"formula": "NaRa2PuO6", "space_group": "Fm-3m", "property": "effective masses", "method": {"name": "r²SCAN without spin–orbit coupling or phonons, as the bare bands' conductivity masses, averaged over each edge's carriers at 300 K", "program": "The DFT code and BoltzTraP2 26.3.1"}, "notes": ["The distance to the next band is the least at one k-point, among the states within 0.1 eV of the edge.", "The masses are averaged over magnetic domains.", "The moments are held in their order, which a real crystal may have lost at 300 K. Another order, even of nearly the same energy, can halve or double a heavy mass.", "In reality an actinide's 5f bands are much changed by spin–orbit coupling and by correlation, which are left out, so the figures for any edge that is made of them are only a rough guide.", "The remaining notes are on the crystal's structure and ground state.", "Nearly all the compounds of Ra from which the hull is built are copies of like elements' compounds, so a missing competing phase is likelier than usual.", "A partly filled 5f shell has several states in r²SCAN, and a calculation can end in one that is up to 0.1 eV per atom above the lowest, with another gap and another ranking of the magnetic orders.", "r²SCAN puts the filled 5f levels of plutonium too high and the empty ones too low, so the real gap may be much wider than r²SCAN's, as it was by 1.5 to 2 eV in our tests of three dioxides.", "With spin–orbit coupling a gap in r²SCAN is usually too narrow, so it needn't be nearer the real one than the gap without.", "r²SCAN can choose the wrong magnetic order, or give one to a crystal that really has none."], "caution": "Some of these results are doubtful; see the notes after them.", "values": {"electron_mass_mₑ": 30, "electron_density_of_states_mass_mₑ": 26, "effective_density_of_conduction_states_at_300_K_per_cm3": 3.3e+21, "distance_to_the_next_conduction_band_of_its_spin_eV": 0.0, "hole_mass_mₑ": 7.3, "hole_density_of_states_mass_mₑ": 13, "effective_density_of_valence_states_at_300_K_per_cm3": 1.1e+21, "distance_to_the_next_valence_band_of_its_spin_eV": 0.0}, "structure": {"cell": {"a": 8.654}, "sites": [["Na", "4a", 0, 0, 0], ["Ra", "8c", 0.25, 0.25, 0.25], ["Pu", "4b", 0.5, 0.5, 0.5], ["O", "24e", 0.2691, 0, 0]], "relaxed_in": "r²SCAN", "starting_structure": "a guess, made by putting other elements into another crystal's structure, with its cell estimated from like compounds, by learned potentials and a fit to DFT's volumes"}, "ground_state": {"method": "r²SCAN", "program": "dft", "energy_above_hull_meV_per_atom": 0, "magnetic_order": "antiferromagnetic"}, "notes_on_the_results": {"notes": ["The magnetic cell is twice as large as the crystal's primitive cell. That folds the bands, so the next band can be the same one, brought from another wavevector.", "The remaining notes are on the crystal's structure and ground state.", "The ground state's moments on plutonium are the spins alone, without the orbital moments that spin–orbit coupling brings. The real moments on plutonium, and their order, may be quite different, or they may vanish."], "on_the_method": {"known_error": "We have no test on magnets or on bands as narrow as its electrons' and holes', whose masses depend strongly on the functional, and whose real carriers often hop as small polarons."}}, "run_times": {"this_property": ["r²SCAN single point with band energies, 5 runs (20 atoms, 108 k-points, spin-polarised): from 37 s (bands at 24 k-points) to 3.4 min (bands at 320 k-points) on 16 vCPUs (Intel Xeon), summing to 8.6 min.", "BoltzTraP2, band interpolation and Boltzmann transport (20 atoms, 36 bands, 203 irreducible k-points): 9 s on 4 vCPUs (Intel Xeon).", "Together these used 2.3 vCPU-hours."]}}